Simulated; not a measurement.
{"formula": "NaNpCl5", "space_group": "C2/c", "property": "effective masses", "method": {"name": "r²SCAN+rVV10 without spin–orbit coupling or phonons, as the bare bands' conductivity masses, averaged over each edge's carriers at 300 K", "program": "The DFT code and BoltzTraP2 26.3.1"}, "notes": ["A carrier's mass is the harmonic mean over directions.", "The distance to the next band is the least at one k-point, among the states within 0.1 eV of the edge.", "A density-of-states mass is that of one band with both spins which would hold as many carriers.", "The moments are held in their order, which a real crystal may have lost at 300 K. Another order, even of nearly the same energy, can halve or double a heavy mass.", "Values are capped at 50 mₑ. A heavier mass is only rough, and the interpolation's noise can make it far too light.", "In reality an actinide's 5f bands are much changed by spin–orbit coupling and by correlation, which are left out, so the figures for any edge that is made of them are only a rough guide.", "The remaining notes are on the crystal's structure and ground state.", "A partly filled 5f shell has several states in r²SCAN, and a calculation can end in one that is up to 0.1 eV per atom above the lowest, with another gap and another ranking of the magnetic orders.", "The ground state's moments on neptunium are the spins alone, without the orbital moments that spin–orbit coupling brings. The real moments on neptunium, and their order, may be quite different, or they may vanish.", "r²SCAN puts the filled 5f levels of neptunium too high and the empty ones too low, so the real gap may be much wider than r²SCAN's, as it was by 1.5 to 2 eV in our tests of three dioxides.", "r²SCAN+rVV10 can choose the wrong magnetic order, or give one to a crystal that really has none."], "caution": "Some of these results are doubtful; see the notes after them.", "structure": {"cell": {"a": 11.351, "b": 7.957, "c": 10.246, "beta": 115.62}, "sites": [["Na", "4e", 0, 0.4782, 0.25], ["Np", "4a", 0, 0, 0], ["Cl", "4e", 0, 0.1117, 0.25], ["Cl", "8f", 0.0751, 0.2986, 0.9756], ["Cl", "8f", 0.236, 0.0965, 0.6417]], "relaxed_in": "r²SCAN+rVV10", "starting_structure": "a calculated one from the Alexandria database"}, "values": {"electron_mass_mₑ": 8.7, "electron_masses_by_direction_mₑ": {"along c": 3.0, "along b": "over 50", "normal to the bc plane": "over 50"}, "electron_density_of_states_mass_mₑ": 8.6, "effective_density_of_conduction_states_at_300_K_per_cm3": 6.3e+20, "conduction_bottom_at": "Γ", "distance_to_the_next_conduction_band_of_its_spin_eV": 0.04, "distance_to_the_conduction_bottom_of_the_other_spin_eV": 0.66, "hole_mass_mₑ": 15, "hole_masses_by_direction_mₑ": {"at 20° from the normal to the bc plane": 9.5, "along b": 13, "at 20° from c": "over 50"}, "hole_density_of_states_mass_mₑ": 8.2, "effective_density_of_valence_states_at_300_K_per_cm3": 5.9e+20, "valence_top_at": "Γ", "distance_to_the_next_valence_band_of_its_spin_eV": 0.0, "distance_to_the_valence_top_of_the_other_spin_eV": 1.06}, "ground_state": {"method": "r²SCAN+rVV10", "program": "dft", "energy_above_hull_meV_per_atom": 53, "magnetic_order": "ferromagnetic", "kind_of_order_is_decided_in_this_method": false}, "notes_on_the_results": {"notes": ["Electrons, whose edge lies at Γ: 3.01 mₑ along c, 110 along b and 330 normal to the bc plane, with a harmonic mean of 8.71. Their density-of-states mass, that of one band with both spins which would hold as many carriers as all their valleys do, is 8.59 mₑ. At the edge's own wavevector, the next band of its spin lies 0.19 eV higher. Among the states within 0.1 eV of the edge, that vertical distance falls to about 0.04 eV. The other spin's edge lies about 0.66 eV higher.", "Holes, whose edge lies at Γ: 9.53 mₑ at 20° from the normal to the bc plane, 13.2 along b and 53 at 20° from c, with a harmonic mean of 15.0. Their density-of-states mass, that of one band with both spins which would hold as many carriers as all their valleys do, is 8.19 mₑ. At the edge's own wavevector, the next band of its spin lies 0.03 eV lower. Among the states within 0.1 eV of the edge, that vertical distance falls to zero. The other spin's edge lies about 1.06 eV lower.", "The gap of these bands, 1.49 eV, is well under HSE06's, 3.24, so their edges may be other states than the real ones, or have other shapes.", "The remaining notes are on the crystal's structure and ground state.", "The magnetic order is undecided, since the lowest states are too close to rank with confidence.", "The gap depends on the order: in r²SCAN+rVV10 and on the same k-points, another state, with opposed spins and no net moment, has a gap that is 0.06 eV wider."], "on_the_method": {"known_error": "We have no test on magnets or on bands as narrow as its electrons' and holes', whose masses depend strongly on the functional, and whose real carriers often hop as small polarons."}}, "run_times": {"this_property": ["r²SCAN+rVV10 single point with band energies, 5 runs (14 atoms, 96 k-points, spin-polarised): from 2.1 min (bands at 44 k-points) to 3.8 min (bands at 320 k-points) on 16 vCPUs (Intel Xeon), summing to 16 min.", "BoltzTraP2, band interpolation and Boltzmann transport (14 atoms, 14 bands, 493 irreducible k-points): 6 s on 4 vCPUs (AMD EPYC).", "Together these used 4.2 vCPU-hours."]}}